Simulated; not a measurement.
{"formula": "BiAlS", "space_group": "C2/m", "property": "optical response and colour of a metal", "method": {"name": "r²SCAN+rVV10", "program": "dft", "known_error": "In our tests on 21 metals, its reflectance near 633 nm missed the measured one by 4 percentage points in the median, but by 19 to 28 in copper, TiN and AuAl₂, and in an earlier test by 38 in VN."}, "notes": ["The spectrum is that of independent particles, without local fields or spin–orbit coupling. The free electrons' damping isn't calculated, but taken as 0.1 eV. The transitions between bands are smeared by 0.1 eV, and their lifetimes, which would smooth peaks and dips, are left out.", "The lowest plasmon is taken as the first energy at which ε₁ rises through zero with an ε₂ under 2, or under 5 if that zero is sharp. The strongest peak of energy loss can lie far higher."], "caution": "Some of these results are doubtful; see the notes after them.", "values": {"unscreened_plasma_energy_of_free_electrons_eV": 3.9, "least_unscreened_plasma_energy_over_polarisations_eV": 0.17, "polarisation_of_plasmon_and_onset": "in the direction in which the crystal conducts best", "lowest_plasmon_eV": 2.8, "interband_onset_eV": 0.68, "width_of_clear_window_above_plasmon_eV": 0.24, "reflectance_percent": {"450 nm": 32, "550 nm": 48, "633 nm": 48, "650 nm": 48}, "permittivity_at_633_nm": {"ε1": 4.0, "ε2": 0.42}, "dip_in_reflectance": {"wavelength_nm": 430, "reflectance_percent": 27}, "interband_ε2": {"0.5 eV": 0.12, "0.75 eV": 0.52, "1 eV": 1.0, "1.25 eV": 1.5, "1.5 eV": 1.1, "2 eV": 0.21, "3 eV": 3.9, "5 eV": 6.7}, "colour_CIELAB": {"L*": 75, "a*": -6, "b*": 15, "C*": 17}, "sunlight_absorbed_by_an_opaque_piece_percent": 54, "daylight_through_a_10_nm_film_percent": 70, "width_of_hyperbolic_range_eV": 2.38, "absorption_of_a_small_sphere_in_water_um2_per_um3": {"400 to 700 nm": 23, "700 to 1350 nm": 1.4}, "mean_interband_ε2_from_800_to_2500_nm": 0.96}, "structure": {"cell": {"a": 16.747, "b": 3.425, "c": 6.035, "beta": 102.91}, "sites": [["Bi", "4i", 0.053, 0, 0.2397], ["Al", "4i", 0.1754, 0, 0.0127], ["S", "4i", 0.3112, 0, 0.2281]], "relaxed_in": "r²SCAN+rVV10", "starting_structure": "a calculated one from the Alexandria database"}, "ground_state": {"method": "r²SCAN+rVV10", "program": "dft", "energy_above_hull_meV_per_atom": 70, "magnetic_order": "none"}, "notes_on_the_results": {"notes": ["A reflectance is a flat surface's at normal incidence, and the colour is that of its mirror reflection in daylight. They and ε are means over polarisations. The film is free-standing, and the sunlight is AM1.5G. The sphere is far smaller than the wavelength, and a value for a range is a mean over photon energy. The dip is the lowest clear local minimum from 390 to 750 nm, and its place is only rough.", "The crystal is so anisotropic that the film is calculated from the whole tensor of ε, and not from its mean. The film's value is the daylight that passes through flat grains which are much wider than the wavelength, averaged over all their orientations, for unpolarised light that falls face on. A single crystal 10 nm thick would pass 45 to 82%, depending on its orientation. A film whose grains are far smaller than its thickness would pass 68%, by Bruggeman's effective medium. We haven't tested either model of the grains against a measured film, and grains of a size between them can give a value outside both.", "The free electrons' plasma energy is 3.90 eV (6.7 along b, 0.4 along c and 0.2 perpendicular to the bc plane). The plasmon is given for light polarised in the direction in which the crystal conducts best. With the transitions between bands, the lowest plasmon lies at 2.80 eV, where that polarisation's ε₁ rises through zero and ε₂, with the free electrons' part, is 0.72.", "Up to 8 eV, the mean ε₂ of the transitions between bands has local peaks of 1.5 at 1.3 eV and 16 at 4.0 eV. For light polarised in the direction in which the crystal conducts best, the ε₂ of the transitions between bands first reaches 1 at 0.68 eV. It stays under 1 from the plasmon up to 3.04 eV, which is a clear window of 0.24 eV.", "At 633 nm, by axis, ε is −7.1 + 0.92i along b, 9.0 + 0.20i at 47° from c and 10 + 0.14i at 34° from a. Depending on the polarisation, the reflectance runs from 25 to 92%, a contrast of 67 points.", "Between 0.5 and 5 eV, a small sphere of it in water absorbs with its most prominent peak at 2.30 eV, where its cross-section for each volume is 135 μm² per μm³ and ε is −3.5 + 0.61i for the polarisation that absorbs most. The sphere's plasmon needs ε₁ near −3.5 and a small ε₂.", "From 0.3 eV, the lowest energy that is looked at, to 2.68 eV the crystal is hyperbolic: ε₁ is negative for one polarisation and positive for another, and in both larger in size than ε₂. The loss matters least at 1.56 eV, where ε is −14 + 1.7i along b and 9.3 + 0.17i at 37° from a. Its upper end is set by the negative ε₁, and just beyond it ε is −0.60 + 0.63i along b.", "Local fields would change ε most for light polarised perpendicular to its layers. Its free electrons move almost only along one direction. Such a metal often opens a gap by a Peierls distortion, which needs a larger cell or less symmetry than the relaxation allows.", "The remaining notes are on the crystal's structure and ground state.", "The crystal's relaxation began in space group P-1 with 6 atoms in the primitive cell, and ended within 0.03 Å of the higher symmetry of space group C2/m."]}, "run_times": {"this_property": ["r²SCAN+rVV10 single point with independent-particle optics (6 atoms, 416 k-points, 47 empty bands): 6.1 min on 16 vCPUs (AMD EPYC)."]}}